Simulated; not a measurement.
{"formula": "Rh5Ga6", "space_group": "Immm", "property": "optical response and colour of a metal", "method": {"name": "r²SCAN", "program": "dft", "known_error": "In our tests on 21 metals, its reflectance near 633 nm missed the measured one by 4 percentage points in the median, but by 19 to 28 in copper, TiN and AuAl₂, and in an earlier test by 38 in VN."}, "notes": ["The spectrum is that of independent particles, without local fields or spin–orbit coupling. The free electrons' damping isn't calculated, but taken as 0.1 eV. The transitions between bands are smeared by 0.1 eV, and their lifetimes, which would smooth peaks and dips, are left out.", "A reflectance is a flat surface's at normal incidence, and the colour is that of its mirror reflection in daylight. They and ε are means over polarisations. The film is free-standing and has that mean ε, and the sunlight is AM1.5G. The sphere is far smaller than the wavelength, and a value for a range is a mean over photon energy.", "The lowest plasmon is taken as the first energy at which ε₁ rises through zero with an ε₂ under 2, or under 5 if that zero is sharp. The strongest peak of energy loss can lie far higher. Over 8 eV ε₁ often grazes zero, so the plasmon can be many eV wide, and another zero could have counted. Its energy hasn't been tested against measurement."], "structure": {"cell": {"a": 4.24, "b": 5.828, "c": 12.732}, "sites": [["Rh", "2a", 0, 0, 0], ["Rh", "4i", 0, 0, 0.3271], ["Rh", "4j", 0.5, 0, 0.1608], ["Ga", "4h", 0, 0.2311, 0.5], ["Ga", "8l", 0, 0.2599, 0.1612]], "relaxed_in": "r²SCAN", "starting_structure": "a calculated one from the Alexandria database"}, "values": {"unscreened_plasma_energy_of_free_electrons_eV": 4.27, "least_unscreened_plasma_energy_over_polarisations_eV": 3.35, "polarisation_of_plasmon_and_onset": "along a", "lowest_plasmon_eV": 18.83, "interband_onset_eV": null, "reflectance_percent": {"450 nm": 44, "550 nm": 48, "633 nm": 58, "650 nm": 58}, "permittivity_at_633_nm": {"ε1": -4.7, "ε2": 18}, "interband_ε2": {"0.5 eV": 56, "0.75 eV": 23, "1 eV": 19, "1.25 eV": 25, "1.5 eV": 24, "2 eV": 16, "3 eV": 11, "5 eV": 6.3}, "plasmonic_quality_−ε1/ε2_at_633_nm": 0.26, "colour_CIELAB": {"L*": 76, "a*": 6, "b*": 5, "C*": 8}, "sunlight_absorbed_by_an_opaque_piece_percent": 44, "daylight_through_a_10_nm_film_percent": 32, "width_of_hyperbolic_range_eV": 0.0, "absorption_of_a_small_sphere_in_water_um2_per_um3": {"400 to 700 nm": 18, "700 to 1350 nm": 5.7}, "mean_interband_ε2_from_800_to_2500_nm": 26}, "ground_state": {"method": "r²SCAN", "program": "dft", "energy_above_hull_meV_per_atom": 10, "magnetic_order": "none"}, "notes_on_the_results": {"notes": ["The free electrons' plasma energy is 4.27 eV (5.5 along a, 3.4 along b and 3.6 along c). The plasmon is given for light polarised along a, where the crystal conducts best. That polarisation's ε₁ first rises through zero at 1.14 eV, but with an ε₂ of 23 that is too damped to count as a plasmon. The lowest zero that is sharp, or has little loss, is the plasmon at 18.83 eV.", "Up to 8 eV, the mean ε₂ of the transitions between bands has local peaks of 25 at 1.3 eV, 10 at 6.0 eV and 10 at 7.0 eV. For light polarised along a, the ε₂ of the transitions between bands is already over 1 at 0.3 eV, the lowest energy that is looked at, so no onset is given. A clear window, in which it stays under 1 just above the plasmon, is looked for only where the plasmon lies under 5 eV.", "At 633 nm, depending on the polarisation, it reflects 55% along a, 57% along b and 61% along c, a contrast of 6 points.", "Between 0.5 and 5 eV, a small sphere of it in water absorbs with its most prominent peak at 4.24 eV, where its cross-section for each volume is 48 μm² per μm³ and ε is −0.10 + 6.5i for the polarisation that absorbs most. The sphere's plasmon needs ε₁ near −3.5 and a small ε₂.", "From 3.43 eV to 4.25 eV, ε₁ is negative for one polarisation and positive for another, and that is the widest of several such stretches. But to count as hyperbolic it has to be larger in size than ε₂ in both, and no such range is 0.05 eV wide. Within that stretch it comes nearest at 4.04 eV, where ε is −0.13 + 7.0i along a, 2.3 + 8.9i along b and −1.1 + 8.0i along c."]}, "run_times": {"this_property": ["r²SCAN single point with independent-particle optics (11 atoms, 432 k-points, 157 bands, k·p interpolation between the k-points): 2.6 min on 4 vCPUs (AMD EPYC)."]}}